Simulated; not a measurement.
{"formula": "CeInCl4", "space_group": "C2/c", "property": "Bader charges", "method": {"name": "r²SCAN+U (U = 1 eV on Ce), with Bader's analysis of the density", "program": "our DFT code", "known_error": "In our tests on over 100 crystals, our DFT code's and VASP's mean charges of an element differed by 0.01 e in the median, and by about 0.3 e at most, in perchlorates, where our DFT code's match a calculation with all the electrons."}, "notes": ["A Bader charge is not an oxidation state: in a salt it's usually smaller, and in an alloy it also counts how the atoms share the space.", "Our own script averages the atoms' charges, and gives any maximum of the density on a bond between two like atoms of a non-metal or metalloid to those atoms.", "The remaining notes are on the crystal's structure and ground state.", "In our tests on UO₂, CeO₂ and CeF₃, the gap in r²SCAN+U was about 1 to 3 eV too narrow (against the measured gaps in Chen and Kaltsoyannis, J. Phys. Chem. C 126, 11426, 2022; Lukens et al., Chemical Science, 2023; and Itoh et al., Journal of Luminescence, 2009).", "r²SCAN+U can choose the wrong magnetic order, or give one to a crystal that really has none."], "caution": "The crystal's structure or ground state is in some doubt; see the notes after the results.", "values": {"mean_charges_e": {"Ce": 2.12, "In": 0.81, "Cl": -0.73}, "mean_basin_volumes_Å3": {"Ce": 20.3, "In": 36.2, "Cl": 34.6}}, "structure": {"cell": {"a": 16.633, "b": 6.813, "c": 7.367, "beta": 107.57}, "sites": [["Ce", "4c", 0.25, 0.25, 0], ["In", "4e", 0, 0.2371, 0.25], ["Cl", "8f", 0.0963, 0.0892, 0.9689], ["Cl", "8f", 0.1882, 0.417, 0.6376]], "relaxed_in": "r²SCAN+U (U = 1 eV on Ce)", "starting_structure": "a calculated one from the Alexandria database"}, "ground_state": {"method": "r²SCAN+U", "program": "our DFT code", "energy_above_hull_meV_per_atom": 50, "magnetic_order": "antiferromagnetic", "kind_of_order_is_decided_in_this_method": false}, "notes_on_the_results": {"notes": ["The basins leave out 2% of the cell, where the density is under 0.001 electrons per bohr³.", "The remaining notes are on the crystal's structure and ground state.", "The magnetic order is undecided, since the lowest states are too close to rank with confidence.", "The gap depends on the order: in r²SCAN+U and on the same k-points, another state, with a net moment of 1.0 μB per formula unit, has a gap that is 0.08 eV narrower."]}, "run_times": {"this_property": ["Our DFT code, r²SCAN+U single point with Bader charges (12 atoms, 100 k-points, spin-polarised): 87 s on 16 vCPUs (Intel Xeon)."]}}